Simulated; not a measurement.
{"formula": "RbLiSbCl6", "space_group": "P312", "property": "orbital make-up of the electronic states", "method": {"name": "r²SCAN+rVV10, with Löwdin's projections of the states", "program": "our DFT code", "known_error": "In our tests on 61 crystals, our DFT code and VASP agreed within 0.05 eV on a centre and 1 point on a share nine times in ten, but another choice of orbitals often changes a share by 10 to 60% of itself, and typically moves a centre by 0.1 eV, or by 0.3 for an early metal's d and 0.7 for a metal's p."}, "notes": ["Our DFT code projects the states on free atoms' orbitals, made orthogonal by Löwdin's method, and our own script averages over energy, so counts and shares are approximate.", "A shell's centre is the mean energy of the middle 80% of its filled states, over all its element's atoms, and its marks are the means around their 10% and 90% points. Its count includes its share of the bonds, so a formally empty shell has one too.", "Energies are from the valence-band top, and states are counted down to −17 eV. A shell may have gaps between its marks, so its centre is a mean and needn't be a level. Weight in a distant band can pull a mark far out, and the centre too.", "The shares of the highest filled and the lowest empty state are means over any states that are degenerate with them. Those within 0.3 eV can differ, since a flatter band nearby can outweigh that state.", "The rest of the states lies in shells that aren't named, such as most elements' outer s, or in no orbital, as between the atoms. Most metals' empty p shells aren't projected on, so their neighbours' counts and shares take in part of that weight.", "These states are calculated without spin–orbit coupling, which would split Rb 4p and Sb 5p.", "The remaining notes are on the crystal's structure and ground state.", "r²SCAN+rVV10 can choose the wrong magnetic order, or give one to a crystal that really has none."], "caution": "The crystal's structure or ground state is in some doubt; see the notes after the results.", "structure": {"cell": {"a": 6.543, "c": 7.237}, "sites": [["Rb", "1a", 0, 0, 0], ["Li", "1d", "1/3", "2/3", 0.5], ["Sb", "1f", "2/3", "1/3", 0.5], ["Cl", "6l", 0.369, 0.0027, 0.7007]], "relaxed_in": "r²SCAN+rVV10", "starting_structure": "a calculated one from the Alexandria database"}, "values": {"filled_shells": {"Rb 4p": {"electrons_per_atom": 6.0, "centre_eV": -9.89, "lower_mark_eV": -10.0, "upper_mark_eV": -9.8}, "Sb 5s": {"electrons_per_atom": 1.7, "centre_eV": -8.84, "lower_mark_eV": -16.0, "upper_mark_eV": -0.1}, "Sb 5p": {"electrons_per_atom": 2.0, "centre_eV": null, "lower_mark_eV": null, "upper_mark_eV": -4.7}, "Cl 3p": {"electrons_per_atom": 5.5, "centre_eV": -2.73, "lower_mark_eV": -4.7, "upper_mark_eV": -1.8}}, "shares_within_0.3_eV_of_the_valence_band_top_percent": {"Cl 3p": 68, "Sb 5s": 28, "the rest": 3}, "shares_within_0.3_eV_of_the_conduction_band_bottom_percent": {"Cl 3p": 67, "Sb 5s": 29, "the rest": 3}, "shares_of_the_highest_filled_state_percent": {"Cl 3p": 69, "Sb 5s": 29, "the rest": 2}, "shares_of_the_lowest_empty_state_percent": {"Cl 3p": 65, "Sb 5s": 29, "the rest": 7}}, "ground_state": {"method": "r²SCAN+rVV10", "program": "our DFT code", "energy_above_hull_meV_per_atom": 79, "magnetic_order": "antiferromagnetic", "kind_of_order_is_decided_in_this_method": false}, "notes_on_the_results": {"notes": ["Part of Sb 5p lies far down, among the s bands, which pull its lower mark down to −15.3 eV, and can pull its centre too, which comes out at −6.86 eV, so neither is given as a value.", "The highest energy at which Rb 4p holds most of the states is −9.83 eV, and the next band begins 0.60 eV above that.", "The remaining notes are on the crystal's structure and ground state.", "The magnetic order is undecided, since the lowest states are too close to rank with confidence.", "The gap depends on the order: in r²SCAN+rVV10 and on the same k-points, another state, with a net moment of 1.0 μB per formula unit, has a gap that is 0.13 eV narrower.", "In r²SCAN+rVV10, a gap as narrow as this crystal's is often half the real one, or less.", "By the formula's charges, its Sb has a partly filled s shell, so in the real crystal those ions may split into two valences, and have no moments. In our tests the lowest forms of BaBiO₃, SrBiO₃ and BiO₂ had two Bi sites and no moments."]}, "run_times": {"this_property": ["Our DFT code, r²SCAN+rVV10 single point with density of states (18 atoms, 75 k-points, 400-point k-mesh for the density of states, spin-polarised): 1.7 min on 16 vCPUs (Intel Xeon)."]}}